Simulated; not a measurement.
{"fragment": "WF4", "formula": "WF4", "face": "W(110)", "about": "Part of a network of reactions for the thermal atomic layer deposition of W on itself. The slab was cut from the crystal at rev-vdW-DF2's lattice (a = 3.172 Å), and is 6.7 Å thick, with its lowest 50% of atoms held. In rev-vdW-DF2's tests of this slab with Cl, CO and an adatom, a finer k-mesh than the energies' moved an energy of adsorption by up to 0.04 eV (2.1%), a wider cell (where the site was the same) by 0.010 eV (0.5%), and more held layers by 0.02 eV (0.8%), where the percentages are of those energies' mean size.", "method": "Plane-wave PAW DFT. rev-vdW-DF2 made the structures and vibrations, from starts that learned potentials proposed, and r²SCAN+rVV10, optB88-vdW and RPBE are single points on those structures. optB88-vdW is close kin to rev-vdW-DF2, so their agreement shows little, and RPBE has no dispersion, so it binds large fragments too weakly. A star marks what is adsorbed. Each fragment is alone in its cell on a clean face, where a film that grows is crowded and rough. Energies are electronic, with no zero-point energy unless they say so. The slab is W64, with its lowest 32 atoms held, in a cell of 1.14 nm² by 22.5 Å, with a dipole correction. Its k-mesh is 3×3 for structures and 3×3 for energies, which are extrapolated from a Gaussian smearing of 0.2 eV. Each energy had a search for lower electronic states. rev-vdW-DF2's also tested for a magnet, and the other methods have spin only where it found one. Free molecules and solids were relaxed in rev-vdW-DF2 too, in cells and meshes of their own, and each method has one cutoff for them and the slab. Atoms count as bonded within 1.22 times the sum of their covalent radii plus 0.1 Å, and hollows of different stacking aren't told apart. Wavenumbers are with the slab held still, so by the reduced mass the stretch of a bond to one of its atoms is too low, by up to about half where that atom is much the lighter.", "search": "The learned potential PET-MAD relaxed 112 starts, which were made by docking it at random sites. It then tried 96 changes to the lowest. Another learned potential relaxed 144 more starts. DFT relaxed 5 of the proposed structures.", "known_errors": ["Against 9 binding energies of H, O and small molecules on Ru, Rh and Ir, derived from measurements, the mean absolute error was 0.33 eV (29% of the mean size) in rev-vdW-DF2, 0.49 (43%) in r²SCAN+rVV10, 0.33 (29%) in optB88-vdW and 0.29 (25%) in RPBE. In rev-vdW-DF2, all of them were too strong. RPBE's error is mostly that of NH₃ and two alkanes, which it binds too weakly or not at all. In rev-vdW-DF2, 7 differences between them of over 0.2 eV (0.61 on average) were 25% off, and 100% had the right sign. So rev-vdW-DF2 missed our pass mark (0.2 eV and 25%, with differences under 50% off and 85% right in sign). Trends between faces are barely tested. No measured case had a halogen, a precursor or a large ligand, or was on Mo or a compound.", "In all 26 whole reactions that were checked against tabulated enthalpies (of metal halides, carbonyls and RuO₄), all four methods put the way from the gaseous precursor to the film too far uphill, by a mean 1.6 to 1.9 eV a molecule (47% to 57% of the mean size). Their spread doesn't show this error, and how it's shared among the steps is unknown.", "A random 75 early fragments were searched again, about three times as hard and from another seed. In rev-vdW-DF2 that found a state over 0.1 eV lower (3% of a mean formation energy) in 6 of them, by at most 0.8 eV. The larger ones among them had had about 50 to 65 starts on PET-MAD, where later ones have 112."], "first_starts_that_became_something_else_on_PET-MAD": {"WF3* + F*": 4}, "adsorption_energy_eV": {"reaction": "WF4(g) → WF4*", "rev-vdW-DF2": -4.34, "r²SCAN+rVV10": -4.85, "optB88-vdW": -4.33, "RPBE": -3.2, "range": "1.65 eV, 39% of their mean size (0.52 eV without RPBE)", "signs": "agree"}, "formation_energy_eV": {"reaction": "W(solid) + 4 HF(g) → WF4* + 2 H2(g)", "rev-vdW-DF2": -4.04, "r²SCAN+rVV10": -4.57, "optB88-vdW": -4.42, "RPBE": -2.99, "range": "1.58 eV, 39% of their mean size (0.53 eV without RPBE)", "signs": "agree"}, "desorption": {"about": "Whole, by detailed balance with an ideal gas, assuming that every collision sticks with no barrier, on 15 sites a nm². It may react sooner. The adsorbate's atoms vibrate harmonically on a rigid slab, with imaginary modes and those under 50 cm⁻¹ raised to that, which understates the entropy of what is loosely bound.", "°C": [200, 300, 400], "rev-vdW-DF2_zero_point_change_on_adsorbing_eV": 0.01, "free_energy_of_adsorption_at_10_Pa_eV": {"rev-vdW-DF2": [-2.97, -2.69, -2.42], "r²SCAN+rVV10": [-3.48, -3.2, -2.93], "optB88-vdW": [-2.95, -2.68, -2.41], "RPBE": [-1.83, -1.55, -1.28]}, "log10_rate_constant_per_s": {"rev-vdW-DF2": [-27.9, -20.0, -14.5], "r²SCAN+rVV10": [-33.4, -24.5, -18.3], "optB88-vdW": [-27.8, -19.9, -14.4], "RPBE": [-15.8, -10.0, -6.0], "range": [17.6, 14.5, 12.3], "range_without_RPBE": [5.6, 4.6, 3.9]}}, "in_rev-vdW-DF2": {"bonded": "W to 4 W; F to 1 W (×3)", "bonds_to_the_slab_Å": {"W1–W(s)": [2.54, 2.9, 3.04, 3.04], "F3–W(s)": [2.14], "F4–W(s)": [2.28], "F5–W(s)": [2.28]}, "own_bonds_Å": {"W1–F2": 1.87, "W1–F3": 2.01, "W1–F4": 1.99, "W1–F5": 1.99}, "bader_charge_e": -1.05, "bader_charges_e": {"W1": 1.61, "F2": -0.61, "F3": -0.68, "F4": -0.69, "F5": -0.68}, "work_function_eV": {"clean": 5.02, "with_it": 5.12}, "d_band_centre_of_the_bonded_atoms_when_clean_eV": 0.0, "largest_move_of_a_slab_atom_Å": 0.11, "wavenumbers_cm-1": "60 66 111 127 146 155 194 206 231 249 328 468 487 488 632", "poses_and_their_eV_above_it_on_the_structures_mesh": [["W to 4 W; F to 1 W (×3)", 0.0], ["W to 4 W; F to 1 W (×4)", 0.26]], "structure_Å": "W1 0.00 0.00 2.15; F2 0.87 1.23 3.25; F3 -1.16 -1.64 2.17; F4 1.46 -1.34 2.37; F5 -1.74 0.93 2.38; W(s) -1.14 -1.62 0.03; W(s) -2.01 1.04 0.11; W(s) 1.65 -1.55 0.11; W(s) 0.76 1.07 -0.03"}, "run_times": ["a search for a fragment's poses with the learned potential PET-MAD (69 atoms): 351 s on 16 vCPUs (AMD EPYC).", "relaxations with a learned potential, and not DFT (69 atoms): 23 s on one shared H100.", "rev-vdW-DF2 relaxation of a slab, 6 runs (64 to 69 atoms): 78 to 481 s each on 16 vCPUs (AMD EPYC, Intel Xeon).", "rev-vdW-DF2 single point on a slab, with a search for lower electronic states, 3 runs (64 to 69 atoms): 35 to 337 s each on 16 vCPUs (AMD EPYC).", "r²SCAN+rVV10 single point on a slab, with a search for lower electronic states, 2 runs (64 to 69 atoms): 153 to 196 s each on 16 vCPUs (AMD EPYC, Intel Xeon).", "optB88-vdW single point on a slab, with a search for lower electronic states, 2 runs (64 to 69 atoms): 75 to 101 s each on 16 vCPUs (AMD EPYC, Intel Xeon).", "RPBE single point on a slab, with a search for lower electronic states, 2 runs (64 to 69 atoms): 36 to 40 s each on 16 vCPUs (AMD EPYC).", "rev-vdW-DF2 force constants of an adsorbate by finite differences in the DFT code (69 atoms): 640 s on 16 vCPUs (AMD EPYC)."]}